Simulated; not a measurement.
{"film": "amorphous As₂Se₃", "guest": "Rh", "charge": "+1", "method": "Plane-wave PAW DFT in our DFT code, at Γ, in fixed periodic cells with one added atom of the guest. Many starts were proposed by a learned potential, and r²SCAN found every structure here, with a cutoff of 330 eV, coarse grids and a held total spin. Energies are single points at those structures, with a free spin and the program's search for lower electronic states, in r²SCAN, r²SCAN+rVV10 and PBEsol at 570 eV, and in HSE06 and DD-PBE0 at 510 eV. (The cutoffs are smooth, and the program's warnings quote their upper ends, 10% higher.) Another method may prefer another site, spin or path than r²SCAN's. DD-PBE0 is PBE0 with 1/ε∞ of exact exchange, here 0.13. A full shell with a wide gap was tested for a magnetic state only in r²SCAN. There is no spin–orbit coupling, and no thermal or zero-point term. A cell's highest filled and lowest empty Kohn–Sham levels are given where they lie at the guest, shifted for its images, which can put them outside the gap.", "cells": "The film is modelled by 6 periodic cells, with no surface, which were chosen from 10 for a low energy and a wide gap. First a learned NEP potential quenched them from the melt at a median rate of about 0.5 K/ps under 0.3 GPa, and the learned PET-MAD-S 1.6 annealed those. r²SCAN, in an earlier build of our DFT code, then aged each by keeping whichever of over 100 local disturbances lowered it, and r²SCAN+rVV10 relaxed it to zero stress. This record uses 2 of them.", "check_against_measurements": "r²SCAN's barriers of Ag⁺ and Au⁺ are 33% and 23% under tracers' 0.89 and 1.15 eV in bulk glass (Süptitz and Willert, phys. stat. sol. (a), 1975). In the method's main check, which it missed, singly charged ions' barriers in SiO₂ and As₂Se₃ were about a quarter too low.", "known_errors": "Cells' barriers scatter by a median 21% of their mean. A missed chain leaves a barrier too high, and a missed site too low. Searched twice as hard from another seed, 11 barriers under 2.8 eV moved by a mean of 7% (37% at worst). Higher ones are usually too high: 11 moved by a mean of 12% (39% at worst), mostly downwards. The RPA, at r²SCAN's structures, differed from 113 full shells' barriers by a mean of 4%, and VASP's r²SCAN from 14 barriers by 1%. In cells four times as large, 9 barriers at charge +1 moved by a mean of 1.4%, and 3 other saddles weren't found again. Real films have rarer and deeper traps, and other defects, than a few small cells do.", "film_alone": {"atoms_in_a_cell": {"As": 42, "Se": 63}, "density_g_per_cm3": 4.47, "r²SCAN_permittivity_at_Γ_as_a_median_of_three_cells": {"static": 10.57, "optical": 7.47}, "gap_at_Γ_eV": {"r²SCAN": 1.52, "r²SCAN+rVV10": 1.5, "PBEsol": 1.23, "HSE06": 2.0, "DD-PBE0": 2.0}, "flaws_summed_over_these_cells": {"As with 4 bonds": 1, "Se with 3 bonds": 2, "Se with 1 bonds": 1}}, "definitions": "A cell's barrier is the highest top on the lowest chain of hops found that takes the guest from its lowest site to a site at least 10 Å away, and counts from the lowest site. The search, in r²SCAN, pulled the guest from the low sites in many directions, ran elastic bands between some of them, converged the saddles that mattered, and relaxed to both sides of each. The other methods were run only at the first site and r²SCAN's one or two highest tops, so they can miss their own highest. It's that atom's own barrier, with no field and no other defect. The charge is the whole cell's, and the barrier has no correction for its images. The film's strain energy is that of its atoms as they stand, with the guest taken away, over the untouched film. Its lasting change compares the last site with the first, each emptied and relaxed. Two of the film's atoms count as bonded up to 0.33 Å over their covalent radii's sum, unless both are Si, Ge, B or P and they share two or more N, O or C neighbours. A bond is listed as broken or made only if their distance also changes by over 0.5 Å, and a metal's contacts with metals, Si or Ge aren't listed.", "this_charge's_mean_energy_over_the_stablest_at_mid-gap_eV": {"HSE06": 0.18}, "mean_barrier_eV": {"r²SCAN": 1.95, "r²SCAN+rVV10": 1.93, "PBEsol": 1.74, "HSE06": 2.1, "DD-PBE0": 1.93}, "methods_spread_percent_of_r²SCAN's": 18, "methods_agree_on_the_cells'_order": true, "rates": {"about": "log₁₀ of the rate a second of such a move, from each method's mean barrier, with an assumed prefactor of 10¹³ a second, no field, and the film and the charge unchanged. An error of 0.2 eV is 1.5 powers of ten at 400 °C.", "100 °C": {"r²SCAN": -13.3, "r²SCAN+rVV10": -13.1, "PBEsol": -10.5, "HSE06": -15.4, "DD-PBE0": -13.1, "r²SCAN's_slowest_and_fastest_cells": [-20.1, -6.6]}, "400 °C": {"r²SCAN": -1.6, "r²SCAN+rVV10": -1.4, "PBEsol": 0.0, "HSE06": -2.7, "DD-PBE0": -1.4, "r²SCAN's_slowest_and_fastest_cells": [-5.3, 2.2]}}, "by_cell": {"cell 1": {"search": "341 pulls and 26 bands met 263 sites and 55 converged saddles, in 20,719 force calls, of which the last 334 gained little or nothing.", "barrier_eV": {"r²SCAN": 1.45, "r²SCAN+rVV10": 1.43, "PBEsol": 1.21, "HSE06": 1.57, "DD-PBE0": 1.44}, "r²SCAN": {"lowest_site": {"film's_bonds_changed": {"broken": {"As–Se": 1}}, "neighbours_Å": "As 2.40, As 2.42, Se 2.47, Se 2.50, Se 2.52, Se 2.60", "guest's_Bader_charge_e": 0.15, "cell's_moment_μB": 0, "film's_strain_energy_eV": 2.49, "atoms_within_3.6_Å_of_the_guest_xyz": "As 1.58 -0.28 1.78; As -0.13 -2.29 -0.79; Se -1.41 1.08 -1.71; Se 1.52 -0.81 -1.82; Se -1.95 0.48 1.53; Se 0.62 2.49 0.41; As -1.83 2.80 0.80"}, "highest_top": {"distance_from_the_lowest_site_Å": 2.5, "film's_bonds_changed_since_then": {"made": {"As–Se": 1}}, "neighbours_Å": "Se 2.37, Se 2.47, Se 2.50, As 2.74, Se 2.79, As 2.88, Se 3.22", "guest's_Bader_charge_e": 0.15, "cell's_moment_μB": 0, "highest_filled_level": {"over_the_film's_valence_edge_eV": 0.09, "share_on_the_guest": 0.29}, "film's_strain_energy_eV": 1.04, "atoms_within_3.6_Å_of_the_guest_xyz": "Se 0.02 0.92 -2.19; Se -1.14 1.87 1.16; Se 0.13 -2.23 -1.11; As -0.87 -1.15 2.32; Se 1.54 -1.30 1.94; As 2.76 0.61 -0.51; Se -3.05 -0.36 -0.98; As -2.22 -2.51 -0.29; Se 2.22 0.04 -2.78"}, "hops": [{"top_eV": 1.45, "neighbours_at_the_top_Å": "Se 2.37, Se 2.47, Se 2.50, As 2.74, Se 2.79, As 2.88, Se 3.22", "next_site_eV": 0.9, "neighbours_there_Å": "As 2.39, Se 2.42, Se 2.46, Se 2.47, Se 2.54", "guest_moves_Å": 3.3, "film's_largest_move_Å": 1.4, "lesser_sites_passed": 2}, {"top_eV": 1.38, "neighbours_at_the_top_Å": "Se 2.35, As 2.35, Se 2.52, Se 2.54, Se 3.21", "next_site_eV": 0.68, "neighbours_there_Å": "As 2.44, Se 2.45, Se 2.50, Se 2.51, As 2.58, Se 2.97", "guest_moves_Å": 1.8, "film's_largest_move_Å": 1.0, "lesser_sites_passed": 1}, {"top_eV": 1.44, "neighbours_at_the_top_Å": "As 2.42, Se 2.46, Se 2.48, Se 2.49, As 2.56, Se 3.07", "next_site_eV": 0.9, "neighbours_there_Å": "Se 2.40, Se 2.44, Se 2.47, As 2.56, Se 2.57", "guest_moves_Å": 3.1, "film's_largest_move_Å": 0.8, "lesser_sites_passed": 5}, {"top_eV": 1.41, "neighbours_at_the_top_Å": "As 2.31, Se 2.40, Se 2.41, Se 2.74, Se 2.96, Se 3.03", "next_site_eV": 0.71, "neighbours_there_Å": "Se 2.41, Se 2.45, Se 2.45, Se 2.66, Se 2.67, As 2.67", "guest_moves_Å": 3.4, "film's_largest_move_Å": 1.3, "lesser_sites_passed": 5}, {"top_eV": 1.32, "neighbours_at_the_top_Å": "Se 2.35, Se 2.39, Se 2.44, Se 2.48, As 2.49", "next_site_eV": 0.55, "neighbours_there_Å": "As 2.50, Se 2.51, As 2.52, As 2.54, Se 2.56, Se 2.56, Se 2.61", "guest_moves_Å": 2.7, "film's_largest_move_Å": 1.7, "lesser_sites_passed": 8}, {"top_eV": 1.11, "neighbours_at_the_top_Å": "As 2.37, As 2.37, As 2.42, Se 2.48, Se 2.50", "next_site_eV": 0.76, "neighbours_there_Å": "As 2.39, Se 2.42, As 2.49, Se 2.52, Se 2.55, Se 2.75", "guest_moves_Å": 1.8, "film's_largest_move_Å": 1.7, "lesser_sites_passed": 6}], "film's_bonds_changed_at_the_end": {"broken": {"As–Se": 1}, "made": {"As–Se": 1}}, "lasting_change_in_the_film_eV": 0.82}}, "cell 2": {"search": "9 paths that a learned potential proposed, 688 pulls (288 of them drawing together atoms of the film that had lost a bond) and 30 bands met 536 sites and 80 converged saddles, in 47,931 force calls, of which the last 7,970 gained little or nothing. It had gone on from a lower site that was found after it first ended.", "barrier_eV": {"r²SCAN": 2.45, "r²SCAN+rVV10": 2.43, "PBEsol": 2.26, "HSE06": 2.63, "DD-PBE0": 2.42}, "r²SCAN": {"lowest_site": {"film's_bonds_changed": {"broken": {"As–Se": 15, "As–As": 1}, "made": {"As–As": 2, "As–Se": 13}}, "neighbours_Å": "As 2.37, As 2.37, Se 2.48, Se 2.51, Se 2.52, Se 2.53", "guest's_Bader_charge_e": 0.18, "cell's_moment_μB": 0, "film's_strain_energy_eV": 2.28, "atoms_within_3.6_Å_of_the_guest_xyz": "As -2.23 0.24 0.77; As 0.97 1.30 1.73; Se 0.18 -2.26 1.00; Se 2.34 -0.66 -0.64; Se 0.18 2.24 -1.14; Se -1.18 -0.90 -2.05; As 2.52 -1.91 1.57; As 2.02 2.96 0.19"}, "highest_top": {"distance_from_the_lowest_site_Å": 6.3, "film's_bonds_changed_since_then": {"broken": {"As–Se": 8, "As–As": 1}, "made": {"As–Se": 9, "As–As": 1}}, "neighbours_Å": "Se 2.42, As 2.48, Se 2.49, Se 2.49, Se 2.56, As 2.63", "guest's_Bader_charge_e": 0.11, "cell's_moment_μB": 0, "film's_strain_energy_eV": 2.27, "atoms_within_3.6_Å_of_the_guest_xyz": "Se 2.01 1.33 0.31; As -0.60 -1.77 1.62; Se -0.83 0.88 2.17; Se 0.87 -1.13 -2.05; Se -2.05 -1.49 -0.30; As -1.81 1.90 0.15; As 1.41 2.37 -1.69; Se -1.28 0.85 -3.20; As -0.89 -2.90 -1.91"}, "hops": [{"top_eV": 1.4, "neighbours_at_the_top_Å": "As 2.43, Se 2.49, As 2.50, As 2.53, Se 2.53, Se 2.56", "next_site_eV": 0.07, "neighbours_there_Å": "As 2.42, As 2.42, As 2.47, Se 2.50, Se 2.53, Se 2.58", "guest_moves_Å": 0.8, "film's_largest_move_Å": 2.7, "lesser_sites_passed": 3}, {"top_eV": 2.02, "neighbours_at_the_top_Å": "As 2.38, As 2.40, Se 2.45, Se 2.57, Se 2.81", "next_site_eV": 0.83, "neighbours_there_Å": "As 2.40, As 2.44, Se 2.46, Se 2.49, Se 2.50", "guest_moves_Å": 2.2, "film's_largest_move_Å": 2.2, "lesser_sites_passed": 2}, {"top_eV": 2.32, "top_is": "the highest point of a pull or a band, as no saddle converged", "neighbours_at_the_top_Å": "As 2.44, Se 2.46, Se 2.52, Se 2.52, Se 2.57, Se 2.67", "next_site_eV": 1.5, "neighbours_there_Å": "As 2.38, Se 2.47, Se 2.48, Se 2.52, Se 2.60, Se 2.75", "guest_moves_Å": 3.9, "film's_largest_move_Å": 1.9, "lesser_sites_passed": 4}, {"top_eV": 2.45, "neighbours_at_the_top_Å": "Se 2.42, As 2.48, Se 2.49, Se 2.49, Se 2.56, As 2.63", "next_site_eV": 0.17, "neighbours_there_Å": "As 2.41, Se 2.46, Se 2.47, Se 2.56, Se 2.56, Se 2.69", "guest_moves_Å": 1.3, "film's_largest_move_Å": 3.1, "lesser_sites_passed": 12}, {"top_eV": 1.08, "top_is": "the highest point of a pull or a band, as no saddle converged", "neighbours_at_the_top_Å": "Se 2.47, Se 2.50, Se 2.52, Se 2.56, Se 2.59, As 2.64, As 3.01", "next_site_eV": 0.16, "neighbours_there_Å": "As 2.40, As 2.42, Se 2.45, Se 2.49, Se 2.54, Se 3.16", "guest_moves_Å": 2.2, "film's_largest_move_Å": 2.4, "lesser_sites_passed": 3}, {"top_eV": 2.37, "top_is": "the highest point of a pull or a band, as no saddle converged", "neighbours_at_the_top_Å": "Se 2.38, Se 2.39, Se 2.46, Se 2.49, As 3.19", "next_site_eV": 2.09, "neighbours_there_Å": "Se 2.42, Se 2.45, Se 2.49, Se 2.51, Se 2.61", "guest_moves_Å": 2.1, "film's_largest_move_Å": 1.5, "lesser_sites_passed": 1}], "film's_bonds_changed_at_the_end": {"broken": {"As–Se": 9, "As–As": 1}, "made": {"As–Se": 11}}, "lasting_change_in_the_film_eV": -0.64}}}, "doubts": ["Some of these results are doubtful; see the notes after them."], "notes_on_the_results": {"doubts": ["At the lowest site in cell 1, the guest binds to or undoes a flaw of the cell's own (As with 4 bonds), which may hold some of the charge, and may be rarer in a real film.", "In cell 1 the guest leaves the film damaged, so a lower way probably exists, which may be a collective one.", "The search in cell 1 was still finding lower chains or sites near its end.", "At the lowest site in cell 2, the guest binds to or undoes a flaw of the cell's own (Se with 1 bonds), which may hold some of the charge, and may be rarer in a real film."]}, "run_times": ["further relaxations at one charge, in r²SCAN at the searches' cutoff, in our DFT code, 2 runs (106 atoms): 138 to 170 s each on one H100.", "a stretch of the search for hops, in r²SCAN at the searches' cutoff, in our DFT code, 7 runs (106 atoms): 410 to 2,336 s each on one H100.", "bands that could complete a lower chain, in r²SCAN at the searches' cutoff, in our DFT code, 2 runs (106 atoms): 55 to 77 s each on one H100.", "single points in r²SCAN, with the search for lower states, in our DFT code, 9 runs (105 to 106 atoms): 152 to 3,692 s each on 8 vCPUs (AMD EPYC 9755).", "single points in r²SCAN, then r²SCAN+rVV10, then PBEsol, with the search for lower states, in our DFT code, 6 runs (106 atoms): 780 to 1,752 s each on 8 vCPUs (AMD EPYC 9755).", "single points in HSE06, then DD-PBE0, with the search for lower states, in our DFT code, 6 runs (106 atoms): 52 to 74 s each on one H100.", "relaxations of the film with the guest taken out, in r²SCAN at the searches' cutoff, in our DFT code, 3 runs (105 atoms): 360 to 793 s each on 4 vCPUs (AMD EPYC 9755).", "searches for saddles and their ends with a learned potential, and not DFT, 4 runs (106 atoms): 243 to 755 s each on one shared H100.", "saddles from proposed paths, in r²SCAN at the searches' cutoff, in our DFT code (106 atoms): 326 s on one H100."]}